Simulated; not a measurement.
{"formula": "Cs3NdMo3O12", "space_group": "Pnma", "property": "band gap", "method": {"name": "HSE06, without phonons or spin–orbit coupling", "program": "our DFT code"}, "notes": ["Real 4f levels can lie within the gap, and absorb light below it.", "The remaining notes are on the crystal's structure and ground state.", "Nd is calculated as trivalent, with its 4f electrons held in the core, so their moment and levels are left out. Its PAW file is pslibrary's, regenerated with an added f projector that was set by agreement with VASP."], "structure": {"cell": {"a": 9.298, "b": 6.384, "c": 25.815}, "sites": [["Cs", "4c", 0.0242, 0.25, 0.093], ["Cs", "4c", 0.0976, 0.25, 0.6822], ["Cs", "4c", 0.1923, 0.25, 0.2587], ["Nd", "4c", 0.3165, 0.25, 0.96], ["Mo", "4c", 0.1142, 0.25, 0.8251], ["Mo", "4c", 0.2588, 0.25, 0.5254], ["Mo", "4c", 0.4804, 0.25, 0.1012], ["O", "4c", 0.0692, 0.25, 0.5165], ["O", "4c", 0.1416, 0.25, 0.8939], ["O", "4c", 0.2804, 0.25, 0.7921], ["O", "4c", 0.3006, 0.25, 0.5909], ["O", "4c", 0.3393, 0.25, 0.0554], ["O", "4c", 0.4035, 0.25, 0.1632], ["O", "8d", 0.0218, 0.0225, 0.8052], ["O", "8d", 0.0868, 0.02, 0.4039], ["O", "8d", 0.1692, 0.526, 0.9936]], "relaxed_in": "r²SCAN", "starting_structure": "a measured one from the Crystallography Open Database"}, "values": {"band_gap_eV": 5.27, "gap_type": "direct", "valence_top_at": "Γ", "conduction_bottom_at": "Γ", "least_direct_gap_eV": 5.27}, "ground_state": {"method": "r²SCAN", "program": "our DFT code", "energy_above_hull_meV_per_atom": 3, "band_gap_eV": 4.2, "magnetic_order_without_4f_moments": "none"}, "notes_on_the_results": {"on_the_method": {"known_error": "In our tests on 35 oxides of early transition metals to which it gave over 4 eV, HSE06's gap was always wider than the measured one, mostly an edge of absorption, by 1.0 eV on average."}}, "run_times": {"this_property": ["Our DFT code, HSE06 single point (76 atoms, 6 k-points): 7.3 min on 32 vCPUs (Intel Xeon)."]}}